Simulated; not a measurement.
{"formula": "Ni6Pt12Cu", "space_group": "R-3", "property": "orbital make-up of the electronic states", "method": {"name": "r²SCAN, with Löwdin's projections of the states", "program": "our DFT code", "known_error": "In our tests on 61 crystals, our DFT code and VASP agreed within 0.05 eV on a centre and 1 point on a share nine times in ten, but another choice of orbitals often changes a share by 10 to 60% of itself, and typically moves a centre by 0.1 eV, or by 0.3 for an early metal's d and 0.7 for a metal's p."}, "notes": ["Our DFT code projects the states on free atoms' orbitals, made orthogonal by Löwdin's method, and our own script averages over energy, so counts and shares are approximate.", "A shell's centre is the mean energy of the middle 80% of its filled states, over all its element's atoms, and its marks are the means around their 10% and 90% points. Its count includes its share of the bonds, so a formally empty shell has one too.", "Energies are from the Fermi level, and states are counted down to −12 eV. A shell may have gaps between its marks, so its centre is a mean and needn't be a level. Weight in a distant band can pull a mark far out, and the centre too.", "Densities of states are of both spins, and are converged to about 5%, except beside narrow peaks and in dips. Those at the Fermi level are averaged over about 0.1 eV, so beside a steep edge they take in its tail.", "The rest of the states lies in shells that aren't named, such as most elements' outer s, or in no orbital, as between the atoms. Most metals' empty p shells aren't projected on, so their neighbours' counts and shares take in part of that weight.", "These states are calculated without spin–orbit coupling, which would split Pt 5d.", "The remaining notes are on the crystal's structure and ground state.", "r²SCAN can give a metal moments that are too large, or that the real one lacks, and can choose the wrong order."], "values": {"filled_shells": {"Ni 3d": {"electrons_per_atom": 8.7, "centre_eV": -2.08, "lower_mark_eV": -4.3, "upper_mark_eV": -0.6}, "Pt 5d": {"electrons_per_atom": 9.0, "centre_eV": -3.59, "lower_mark_eV": -6.1, "upper_mark_eV": -0.8}, "Cu 3d": {"electrons_per_atom": 9.7, "centre_eV": -2.51, "lower_mark_eV": -4.4, "upper_mark_eV": -1.1}}, "states_at_the_fermi_level_per_eV_per_atom": 1.04, "mean_states_per_eV_per_atom_in_ranges_from_the_fermi_level": {"−1.5 to 0 eV": 1.49, "−0.3 to 0 eV": 1.17, "0 to 0.3 eV": 0.93, "0 to 1.5 eV": 0.59}, "shares_at_the_fermi_level_percent": {"Pt 5d": 51, "Ni 3d": 40, "Cu 3d": 1, "the rest": 7}, "states_at_the_fermi_level_per_eV_per_atom_of_its_element": {"Ni 3d": 1.31, "Pt 5d": 0.84, "Cu 3d": 0.27}}, "structure": {"cell": {"a": 11.723, "c": 6.638}, "sites": [["Ni", "18f", 0.0352, 0.2824, 0.3328], ["Pt", "18f", 0.0129, 0.141, 0.6656], ["Pt", "18f", 0.067, 0.5617, 0.6691], ["Cu", "3a", 0, 0, 0]], "relaxed_in": "r²SCAN", "starting_structure": "a calculated one from the Alexandria database"}, "ground_state": {"method": "r²SCAN", "program": "our DFT code", "energy_above_hull_meV_per_atom": 44, "magnetic_order": "ferromagnetic"}, "notes_on_the_results": {"notes": ["Within 1.5 eV of the Fermi level the density of states, per eV and atom and averaged over about 0.1 eV, is highest (1.88) at −1.15 eV. Within 1.5 eV of the Fermi level it is lowest (0.25) at +1.35 eV."]}, "run_times": {"this_property": ["Our DFT code, r²SCAN single point with density of states (19 atoms, 7×7×7 k-mesh, 12×12×12 k-mesh for the density of states, spin-polarised): 9.2 min on 16 vCPUs (Intel Xeon)."]}}